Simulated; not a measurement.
{"material": "amorphous Be₀.₈Si₀.₂O₁.₂ on Si", "family": "amorphous insulators on silicon, germanium and other cubic channels", "design": {"channel": "Si", "host": "Be", "guest": "Si", "share": 0.2, "nitrogen": 0}, "what": "one periodic stack of amorphous Be₀.₈Si₀.₂O₁.₂ and Si(001), with two interfaces", "formula": "Be56O100Si102", "method": "A stack is periodic, with two abrupt interfaces on Si(001), and has no native oxide, interlayer, hydrogen or fixed charge. The insulator has just enough extra anions to take the electrons of the faces' cut bonds. The insulator was melted and quenched between the faces by the learned potential PET-MAD, with every mass set to 25 u, under restraints that keep the channel whole, its back bonds free of anions, the anions apart and the film unpolarised. Then r²SCAN relaxed it for up to about eight steps at one k-point, with the channel's inner planes held, and lined up the two sides by the potentials at their atoms. The insulator's edges are medians over 6 cells of the glass alone, which PET-MAD quenched and r²SCAN relaxed. They are from PBE0 with 1/ε∞ of exact exchange, in one snapshot of PET-MAD's zero-point and 300 K vibrations. The channel's edges are HSE06's at r²SCAN's lattice, with the valence edge raised as spin–orbit coupling raises r²SCAN's. The code is our DFT code, but for the channel's lattice and spin–orbit shift and the glass's ε∞, which are VASP's.", "check_against_measurements": {"summary": "This method failed its check, against internal photoemission from one group on 12 channels and photoemission from seven groups on silicon. Between channels, a change in the insulator's conduction edge over the channel's valence edge was 0.68 eV off (root mean square), where 0.5 was allowed and predicting no change gives 0.70. A change of insulator was 0.69 eV off for electrons, against 0.64, and 0.87 for holes, against 0.92. Without silica, both were about twice as far off as predicting no change. Against internal photoemission, the conduction edges of insulators other than silica lay 0.5 eV too low on silicon, on average, and 0.5 eV too high on germanium. Barriers for holes were 0.7 eV too high on average, and Al₂O₃'s and HfO₂'s on silicon 0.9 to 2.3 eV too high. Nine of the alloy channels weren't compared, SiGe among them. The channel's gap, which the barrier for electrons subtracts, is unchecked, as are the density, the permittivity and the bonds.", "properties": {}}, "caveats": ["The potential feels no long-range field, and it sets where the ions near the interface end up, and so the interface's dipole. Melting eight pairs again in r²SCAN moved their mean barriers by up to 0.7 eV, and the standard errors leave that out.", "A stack has a gap if r²SCAN gives it over 0.3 eV at its one k-point. The others are averaged in, and the mean is unsound if they are the majority.", "By our own rule, a cell is partly crystallised if its cations' strongest Bragg peak is over half a perfect crystal's. Glassy ones have 0.15 to 0.4 of it, and some lie between.", "The hybrid's gaps of these glasses can miss those of real films by about 2 eV either way. Silica's is 9.9 eV against a measured 8.9 (Afanas'ev and Stesmans, 2000)."], "this_stack": {"electron_barrier_ev": 1.483, "hole_barrier_ev": 5.755, "r2scan_gap_at_one_k_point_ev": 1.202}, "mean_of_all_stacks": {"electron_barrier_ev": 2.344, "hole_barrier_ev": 4.894, "percent_with_a_gap": 80.0}, "partly_crystallised": false, "strongest_bragg_peak_of_the_cations": 0.153, "mean_atom_of_the_channel_faces": {"bonds_to_insulator_anions": 2.0, "bonds_to_insulator_cations": 0.0, "bonds_along_the_face": 0.0, "share_with_under_four_bonds": 0.0}, "largest_force_left_ev_angstrom": 0.124, "quench_ps": 14.4, "structure_from_learned_potential": {"lattice_angstrom": [[10.88, 0.0, 0.0], [0.0, 10.88, 0.0], [0.0, 0.0, 31.008]], "sites_fractional": [["Si", 0.972, 0.9852, 0.4394], ["Si", 0.2864, 0.2742, 0.4411], ["Si", 0.9745, 0.4591, 0.4368], ["Si", 0.2651, 0.7646, 0.4413], ["Si", 0.4772, 0.9699, 0.4402], ["Si", 0.7567, 0.2632, 0.4396], ["Si", 0.4844, 0.4934, 0.44], ["Si", 0.7787, 0.7664, 0.4361], ["Si", 0.1289, 0.3639, 0.3958], ["Si", 0.3818, 0.1246, 0.3969], ["Si", 0.1247, 0.8787, 0.3982], ["Si", 0.3724, 0.6281, 0.3952], ["Si", 0.6244, 0.3804, 0.396], ["Si", 0.867, 0.1243, 0.3946], ["Si", 0.6245, 0.8696, 0.3958], ["Si", 0.8824, 0.619, 0.3948], ["Si", 0.9995, 0.245, 0.3512], ["Si", 0.25, 0.0027, 0.3528], ["Si", 0.0051, 0.7506, 0.352], ["Si", 0.2472, 0.4993, 0.352], ["Si", 0.5032, 0.2506, 0.3518], ["Si", 0.7449, 0.9985, 0.351], ["Si", 0.4998, 0.7479, 0.3509], ["Si", 0.7498, 0.5017, 0.3511], ["Si", 0.125, 0.125, 0.307], ["Si", 0.375, 0.375, 0.307], ["Si", 0.125, 0.625, 0.307], ["Si", 0.375, 0.875, 0.307], ["Si", 0.625, 0.125, 0.307], ["Si", 0.875, 0.375, 0.307], ["Si", 0.625, 0.625, 0.307], ["Si", 0.875, 0.875, 0.307], ["Si", 0.0, 0.0, 0.2631], ["Si", 0.25, 0.25, 0.2631], ["Si", 0.0, 0.5, 0.2631], ["Si", 0.25, 0.75, 0.2631], ["Si", 0.5, 0.0, 0.2631], ["Si", 0.75, 0.25, 0.2631], ["Si", 0.5, 0.5, 0.2631], ["Si", 0.75, 0.75, 0.2631], ["Si", 0.125, 0.375, 0.2193], ["Si", 0.375, 0.125, 0.2193], ["Si", 0.125, 0.875, 0.2193], ["Si", 0.375, 0.625, 0.2193], ["Si", 0.625, 0.375, 0.2193], ["Si", 0.875, 0.125, 0.2193], ["Si", 0.625, 0.875, 0.2193], ["Si", 0.875, 0.625, 0.2193], ["Si", 0.0, 0.25, 0.1754], ["Si", 0.25, 0.0, 0.1754], ["Si", 0.0, 0.75, 0.1754], ["Si", 0.25, 0.5, 0.1754], ["Si", 0.5, 0.25, 0.1754], ["Si", 0.75, 0.0, 0.1754], ["Si", 0.5, 0.75, 0.1754], ["Si", 0.75, 0.5, 0.1754], ["Si", 0.125, 0.125, 0.1316], ["Si", 0.375, 0.375, 0.1316], ["Si", 0.125, 0.625, 0.1316], ["Si", 0.375, 0.875, 0.1316], ["Si", 0.625, 0.125, 0.1316], ["Si", 0.875, 0.375, 0.1316], ["Si", 0.625, 0.625, 0.1316], ["Si", 0.875, 0.875, 0.1316], ["Si", 0.9957, 0.9999, 0.0873], ["Si", 0.2476, 0.2579, 0.0885], ["Si", 0.9979, 0.4991, 0.0854], ["Si", 0.2465, 0.754, 0.0878], ["Si", 0.4973, 0.0024, 0.0889], ["Si", 0.7459, 0.2589, 0.0873], ["Si", 0.4939, 0.5034, 0.0859], ["Si", 0.752, 0.7515, 0.0868], ["Si", 0.1287, 0.3781, 0.0408], ["Si", 0.3726, 0.1314, 0.0474], ["Si", 0.1209, 0.8739, 0.043], ["Si", 0.3659, 0.6317, 0.042], ["Si", 0.619, 0.3798, 0.0407], ["Si", 0.876, 0.1364, 0.0455], ["Si", 0.6284, 0.8857, 0.0454], ["Si", 0.8724, 0.6245, 0.0403], ["Si", 0.0222, 0.2298, 0.9993], ["Si", 0.23, 0.0261, 0.0053], ["Si", 0.0204, 0.7272, 0.9977], ["Si", 0.2311, 0.5225, 0.9949], ["Si", 0.5142, 0.2267, 0.0004], ["Si", 0.7326, 0.0355, 0.0025], ["Si", 0.5136, 0.7477, 0.0048], ["Si", 0.715, 0.5319, 0.9967], ["O", 0.5244, 0.622, 0.7129], ["O", 0.307, 0.2877, 0.6486], ["O", 0.5535, 0.7381, 0.8776], ["Be", 0.5388, 0.2454, 0.5925], ["Be", 0.5686, 0.0174, 0.8247], ["O", 0.5414, 0.7767, 0.526], ["O", 0.0286, 0.2605, 0.8684], ["Be", 0.981, 0.7158, 0.6112], ["O", 0.6609, 0.797, 0.6755], ["O", 0.8182, 0.225, 0.6542], ["Be", 0.1867, 0.5642, 0.5881], ["Be", 0.3653, 0.0548, 0.8741], ["Be", 0.4325, 0.8231, 0.8649], ["O", 0.6775, 0.4937, 0.7683], ["Be", 0.9074, 0.9755, 0.5985], ["Be", 0.8562, 0.1897, 0.7014], ["O", 0.3135, 0.7732, 0.7726], ["O", 0.486, 0.8573, 0.7371], ["Be", 0.1692, 0.2078, 0.8779], ["O", 0.9821, 0.6216, 0.6897], ["O", 0.6894, 0.5868, 0.5506], ["Be", 0.8058, 0.3625, 0.6439], ["O", 0.1192, 0.1183, 0.989], ["O", 0.6833, 0.9679, 0.8528], ["Be", 0.226, 0.6202, 0.6515], ["O", 0.3092, 0.4678, 0.9533], ["O", 0.6908, 0.5226, 0.857], ["O", 0.4435, 0.1677, 0.7095], ["O", 0.2508, 0.8907, 0.7067], ["O", 0.6244, 0.1303, 0.9864], ["O", 0.9471, 0.0883, 0.5694], ["O", 0.9123, 0.9348, 0.8845], ["O", 0.8672, 0.3617, 0.4525], ["O", 0.2177, 0.4289, 0.8015], ["Be", 0.2911, 0.9625, 0.6627], ["Be", 0.5444, 0.5467, 0.7596], ["Be", 0.7107, 0.4279, 0.8124], ["Be", 0.4512, 0.1237, 0.7616], ["Be", 0.9767, 0.6922, 0.7321], ["O", 0.4066, 0.4742, 0.7481], ["O", 0.9115, 0.5507, 0.8934], ["Si", 0.2064, 0.7062, 0.893], ["Be", 0.5867, 0.4784, 0.61], ["O", 0.075, 0.2516, 0.6214], ["Be", 0.3645, 0.4039, 0.6234], ["O", 0.2695, 0.1858, 0.5707], ["O", 0.7292, 0.4313, 0.6098], ["O", 0.0865, 0.7597, 0.749], ["Be", 0.0306, 0.4279, 0.5302], ["Si", 0.4857, 0.2673, 0.843], ["O", 0.2426, 0.2897, 0.7332], ["O", 0.6872, 0.2043, 0.4803], ["O", 0.4836, 0.1225, 0.8555], ["O", 0.2177, 0.0951, 0.6819], ["Be", 0.1317, 0.8323, 0.6095], ["Be", 0.8117, 0.0157, 0.8579], ["Be", 0.6936, 0.0471, 0.7471], ["O", 0.7197, 0.8891, 0.7564], ["O", 0.5799, 0.0803, 0.7777], ["O", 0.7326, 0.7441, 0.8284], ["O", 0.7849, 0.9927, 0.6258], ["O", 0.2681, 0.6428, 0.6978], ["Be", 0.0078, 0.8689, 0.8483], ["Be", 0.3712, 0.9473, 0.6036], ["Si", 0.6219, 0.6521, 0.6738], ["O", 0.6163, 0.6439, 0.9903], ["O", 0.9555, 0.792, 0.955], ["O", 0.4805, 0.8835, 0.8201], ["O", 0.3897, 0.93, 0.8931], ["O", 0.4072, 0.9744, 0.5575], ["O", 0.4119, 0.2735, 0.7951], ["O", 0.3828, 0.3874, 0.4526], ["O", 0.732, 0.7013, 0.48], ["Be", 0.0957, 0.484, 0.787], ["Be", 0.0015, 0.4861, 0.7007], ["O", 0.8208, 0.1164, 0.7401], ["O", 0.1131, 0.614, 0.9834], ["Be", 0.0145, 0.2084, 0.5803], ["O", 0.8439, 0.3548, 0.8151], ["O", 0.1489, 0.515, 0.5458], ["O", 0.2782, 0.5166, 0.6227], ["O", 0.0093, 0.0533, 0.4831], ["Si", 0.028, 0.593, 0.8655], ["Si", 0.9426, 0.2465, 0.8245], ["O", 0.734, 0.5015, 0.9456], ["Be", 0.4898, 0.9069, 0.5247], ["O", 0.965, 0.282, 0.9557], ["O", 0.9265, 0.4214, 0.6628], ["Be", 0.5909, 0.763, 0.9253], ["Be", 0.9654, 0.1105, 0.7485], ["O", 0.515, 0.1888, 0.5467], ["Be", 0.5837, 0.1438, 0.5056], ["O", 0.8035, 0.3308, 0.8944], ["Be", 0.2312, 0.031, 0.8108], ["O", 0.4516, 0.2765, 0.9562], ["Si", 0.6188, 0.6608, 0.5109], ["O", 0.3702, 0.8693, 0.4554], ["O", 0.8762, 0.8725, 0.4509], ["Be", 0.161, 0.0029, 0.715], ["Si", 0.3189, 0.3717, 0.7715], ["O", 0.158, 0.563, 0.8903], ["O", 0.5942, 0.1659, 0.6294], ["O", 0.2402, 0.1067, 0.8527], ["O", 0.2522, 0.214, 0.4863], ["Si", 0.3487, 0.3434, 0.926], ["O", 0.9973, 0.223, 0.7054], ["O", 0.055, 0.2617, 0.5349], ["Si", 0.8046, 0.5275, 0.5765], ["Be", 0.2137, 0.2277, 0.6141], ["Be", 0.1967, 0.2277, 0.5296], ["O", 0.3242, 0.0375, 0.7709], ["O", 0.5319, 0.0114, 0.4881], ["O", 0.4898, 0.3802, 0.6032], ["Si", 0.8555, 0.8758, 0.9302], ["Be", 0.3925, 0.117, 0.5544], ["O", 0.566, 0.6032, 0.6303], ["O", 0.0484, 0.4357, 0.7423], ["O", 0.5265, 0.6537, 0.7962], ["Si", 0.8019, 0.7997, 0.7867], ["Be", 0.2364, 0.7984, 0.8143], ["Si", 0.3082, 0.2088, 0.6934], ["Be", 0.5244, 0.0856, 0.6673], ["O", 0.3001, 0.7384, 0.8532], ["Be", 0.728, 0.1254, 0.6334], ["O", 0.1445, 0.9088, 0.8158], ["Be", 0.3524, 0.876, 0.9384], ["O", 0.9268, 0.8679, 0.8037], ["O", 0.6261, 0.3077, 0.8324], ["O", 0.8092, 0.989, 0.9598], ["O", 0.8386, 0.1455, 0.8411], ["O", 0.0489, 0.9985, 0.7424], ["O", 0.7316, 0.8007, 0.9165], ["O", 0.4243, 0.9969, 0.647], ["O", 0.9058, 0.4533, 0.5522], ["Be", 0.9391, 0.2888, 0.9094], ["Be", 0.6213, 0.65, 0.8413], ["Be", 0.8729, 0.5747, 0.661], ["O", 0.3171, 0.9804, 0.9686], ["Be", 0.6788, 0.8299, 0.8665], ["O", 0.9902, 0.8558, 0.6043], ["Si", 0.4648, 0.7838, 0.7825], ["O", 0.209, 0.6911, 0.4818], ["Be", 0.0712, 0.2937, 0.7421], ["Be", 0.2168, 0.7554, 0.7269], ["O", 0.5378, 0.5585, 0.484], ["Be", 0.9878, 0.1249, 0.5224], ["Be", 0.6165, 0.8815, 0.718], ["O", 0.0418, 0.497, 0.4818], ["Be", 0.7618, 0.5732, 0.7408], ["O", 0.4234, 0.3576, 0.8789], ["Si", 0.7798, 0.4807, 0.8971], ["Be", 0.3494, 0.9194, 0.7427], ["O", 0.1281, 0.6808, 0.6155], ["O", 0.8688, 0.6265, 0.6118], ["O", 0.8462, 0.6832, 0.7557], ["O", 0.7462, 0.5737, 0.6891], ["Be", 0.705, 0.9274, 0.659], ["O", 0.0263, 0.2092, 0.7837], ["O", 0.0608, 0.7463, 0.871], ["O", 0.2501, 0.7682, 0.9353], ["O", 0.0185, 0.5615, 0.8162], ["Be", 0.385, 0.5819, 0.7147], ["Be", 0.0509, 0.8843, 0.7735], ["O", 0.2421, 0.9047, 0.6191], ["Be", 0.1458, 0.5807, 0.501], ["O", 0.4874, 0.8035, 0.9565], ["Be", 0.9895, 0.2807, 0.6591], ["Be", 0.7525, 0.2657, 0.851], ["O", 0.2303, 0.2641, 0.9163], ["O", 0.6379, 0.0126, 0.694]]}, "structure_after_r2scan": {"lattice_angstrom": [[10.88, 0.0, 0.0], [0.0, 10.88, 0.0], [0.0, 0.0, 31.008]], "sites_fractional": [["Si", 0.9715, 0.9813, 0.4383], ["Si", 0.2864, 0.2715, 0.4405], ["Si", 0.9729, 0.4572, 0.4357], ["Si", 0.2662, 0.7618, 0.4407], ["Si", 0.4771, 0.9667, 0.4391], ["Si", 0.756, 0.2621, 0.439], ["Si", 0.4816, 0.4911, 0.4391], ["Si", 0.7774, 0.7648, 0.4356], ["Si", 0.1282, 0.3621, 0.3957], ["Si", 0.3818, 0.123, 0.3968], ["Si", 0.1251, 0.8766, 0.3984], ["Si", 0.372, 0.6264, 0.3947], ["Si", 0.6234, 0.3796, 0.3962], ["Si", 0.8666, 0.1226, 0.3948], ["Si", 0.6244, 0.8678, 0.3954], ["Si", 0.8812, 0.6181, 0.3947], ["Si", 0.9983, 0.2439, 0.351], ["Si", 0.2492, 0.0011, 0.3526], ["Si", 0.0044, 0.7499, 0.3518], ["Si", 0.2464, 0.4978, 0.3516], ["Si", 0.5028, 0.2501, 0.3515], ["Si", 0.745, 0.9979, 0.3507], ["Si", 0.4991, 0.7469, 0.3504], ["Si", 0.7489, 0.5006, 0.3509], ["Si", 0.125, 0.125, 0.307], ["Si", 0.375, 0.375, 0.307], ["Si", 0.125, 0.625, 0.307], ["Si", 0.375, 0.875, 0.307], ["Si", 0.625, 0.125, 0.307], ["Si", 0.875, 0.375, 0.307], ["Si", 0.625, 0.625, 0.307], ["Si", 0.875, 0.875, 0.307], ["Si", 0.0, 0.0, 0.2631], ["Si", 0.25, 0.25, 0.2631], ["Si", 0.0, 0.5, 0.2631], ["Si", 0.25, 0.75, 0.2631], ["Si", 0.5, 0.0, 0.2631], ["Si", 0.75, 0.25, 0.2631], ["Si", 0.5, 0.5, 0.2631], ["Si", 0.75, 0.75, 0.2631], ["Si", 0.125, 0.375, 0.2193], ["Si", 0.375, 0.125, 0.2193], ["Si", 0.125, 0.875, 0.2193], ["Si", 0.375, 0.625, 0.2193], ["Si", 0.625, 0.375, 0.2193], ["Si", 0.875, 0.125, 0.2193], ["Si", 0.625, 0.875, 0.2193], ["Si", 0.875, 0.625, 0.2193], ["Si", 0.0, 0.25, 0.1754], ["Si", 0.25, 0.0, 0.1754], ["Si", 0.0, 0.75, 0.1754], ["Si", 0.25, 0.5, 0.1754], ["Si", 0.5, 0.25, 0.1754], ["Si", 0.75, 0.0, 0.1754], ["Si", 0.5, 0.75, 0.1754], ["Si", 0.75, 0.5, 0.1754], ["Si", 0.125, 0.125, 0.1316], ["Si", 0.375, 0.375, 0.1316], ["Si", 0.125, 0.625, 0.1316], ["Si", 0.375, 0.875, 0.1316], ["Si", 0.625, 0.125, 0.1316], ["Si", 0.875, 0.375, 0.1316], ["Si", 0.625, 0.625, 0.1316], ["Si", 0.875, 0.875, 0.1316], ["Si", 0.9971, 0.9983, 0.0872], ["Si", 0.2498, 0.2557, 0.0883], ["Si", 0.9991, 0.4981, 0.0856], ["Si", 0.248, 0.752, 0.0876], ["Si", 0.499, 0.0012, 0.089], ["Si", 0.7475, 0.2574, 0.087], ["Si", 0.4958, 0.5022, 0.0858], ["Si", 0.7526, 0.7502, 0.0869], ["Si", 0.1296, 0.3765, 0.0409], ["Si", 0.3741, 0.1283, 0.047], ["Si", 0.1226, 0.8723, 0.0427], ["Si", 0.3691, 0.6302, 0.0415], ["Si", 0.6205, 0.3791, 0.04], ["Si", 0.877, 0.1342, 0.045], ["Si", 0.6301, 0.8839, 0.0452], ["Si", 0.8725, 0.6229, 0.0402], ["Si", 0.0241, 0.2285, 0.9996], ["Si", 0.2314, 0.024, 0.0047], ["Si", 0.0225, 0.7242, 0.9984], ["Si", 0.2327, 0.5203, 0.9956], ["Si", 0.5165, 0.2236, 0.0008], ["Si", 0.7336, 0.0328, 0.0025], ["Si", 0.516, 0.7476, 0.0041], ["Si", 0.7151, 0.5331, 0.9963], ["O", 0.5219, 0.6142, 0.7119], ["O", 0.3048, 0.2813, 0.6485], ["O", 0.5546, 0.7317, 0.8782], ["Be", 0.5364, 0.2385, 0.5914], ["Be", 0.568, 0.0119, 0.8245], ["O", 0.5395, 0.7735, 0.5269], ["O", 0.0307, 0.2566, 0.8673], ["Be", 0.979, 0.7091, 0.6096], ["O", 0.6576, 0.789, 0.6744], ["O", 0.8155, 0.2172, 0.6532], ["Be", 0.1874, 0.5575, 0.5867], ["Be", 0.3641, 0.0517, 0.8741], ["Be", 0.434, 0.8174, 0.8649], ["O", 0.6747, 0.4864, 0.7674], ["Be", 0.9049, 0.969, 0.5968], ["Be", 0.8551, 0.182, 0.7], ["O", 0.3121, 0.7688, 0.7717], ["O", 0.4853, 0.8496, 0.7366], ["Be", 0.1712, 0.2037, 0.8772], ["O", 0.9783, 0.6152, 0.6888], ["O", 0.6868, 0.5819, 0.5498], ["Be", 0.8047, 0.3546, 0.642], ["O", 0.1207, 0.1172, 0.9891], ["O", 0.6836, 0.9623, 0.8522], ["Be", 0.2244, 0.6147, 0.6502], ["O", 0.3079, 0.464, 0.953], ["O", 0.6923, 0.517, 0.8565], ["O", 0.4427, 0.1586, 0.7085], ["O", 0.2491, 0.8839, 0.7055], ["O", 0.6249, 0.1262, 0.9855], ["O", 0.9442, 0.083, 0.5687], ["O", 0.9122, 0.9284, 0.8839], ["O", 0.8666, 0.3604, 0.4527], ["O", 0.2131, 0.4213, 0.8004], ["Be", 0.2901, 0.9548, 0.6613], ["Be", 0.5415, 0.54, 0.7591], ["Be", 0.7106, 0.4223, 0.8118], ["Be", 0.4521, 0.1104, 0.7596], ["Be", 0.9741, 0.6851, 0.7314], ["O", 0.4024, 0.4688, 0.7474], ["O", 0.9141, 0.5426, 0.8918], ["Si", 0.2085, 0.7, 0.8922], ["Be", 0.585, 0.4721, 0.6082], ["O", 0.0734, 0.2444, 0.6205], ["Be", 0.3627, 0.3969, 0.6229], ["O", 0.2675, 0.1825, 0.5702], ["O", 0.7275, 0.4256, 0.6088], ["O", 0.0841, 0.7541, 0.7475], ["Be", 0.0289, 0.4266, 0.5284], ["Si", 0.4859, 0.2637, 0.8433], ["O", 0.2434, 0.2809, 0.7332], ["O", 0.6879, 0.2044, 0.4808], ["O", 0.4835, 0.1179, 0.8547], ["O", 0.2163, 0.0881, 0.6812], ["Be", 0.1291, 0.8264, 0.6077], ["Be", 0.8118, 0.0105, 0.8582], ["Be", 0.6941, 0.0391, 0.7465], ["O", 0.7199, 0.8817, 0.755], ["O", 0.58, 0.0719, 0.7767], ["O", 0.7312, 0.7389, 0.8278], ["O", 0.7832, 0.9847, 0.6246], ["O", 0.266, 0.6377, 0.6965], ["Be", 0.0039, 0.8618, 0.8487], ["Be", 0.3677, 0.9433, 0.6015], ["Si", 0.6188, 0.644, 0.6726], ["O", 0.6186, 0.6467, 0.9846], ["O", 0.9579, 0.7879, 0.9547], ["O", 0.4817, 0.8766, 0.8196], ["O", 0.3881, 0.9253, 0.8914], ["O", 0.4023, 0.9714, 0.5557], ["O", 0.4121, 0.2729, 0.7959], ["O", 0.3796, 0.3867, 0.4532], ["O", 0.7303, 0.7006, 0.4802], ["Be", 0.0938, 0.4792, 0.7854], ["Be", 0.9994, 0.4798, 0.6991], ["O", 0.8202, 0.1093, 0.7389], ["O", 0.1153, 0.6118, 0.9827], ["Be", 0.0118, 0.2034, 0.579], ["O", 0.8441, 0.3485, 0.814], ["O", 0.1493, 0.5082, 0.5448], ["O", 0.2764, 0.5098, 0.6222], ["O", 0.0109, 0.0473, 0.4826], ["Si", 0.03, 0.5872, 0.8642], ["Si", 0.9434, 0.2414, 0.8241], ["O", 0.7388, 0.4961, 0.9454], ["Be", 0.4852, 0.903, 0.5224], ["O", 0.9689, 0.2791, 0.955], ["O", 0.9248, 0.4142, 0.6615], ["Be", 0.5936, 0.7516, 0.9272], ["Be", 0.9637, 0.1037, 0.748], ["O", 0.513, 0.1843, 0.5459], ["Be", 0.5834, 0.1409, 0.5042], ["O", 0.8056, 0.3252, 0.8935], ["Be", 0.2315, 0.0256, 0.8099], ["O", 0.4525, 0.2721, 0.9563], ["Si", 0.616, 0.6584, 0.5098], ["O", 0.3718, 0.8659, 0.4561], ["O", 0.874, 0.871, 0.4512], ["Be", 0.1588, 0.9956, 0.7138], ["Si", 0.3173, 0.3655, 0.7714], ["O", 0.1607, 0.557, 0.8881], ["O", 0.5927, 0.1579, 0.6283], ["O", 0.2405, 0.1031, 0.8511], ["O", 0.2558, 0.2094, 0.4864], ["Si", 0.3498, 0.3392, 0.9266], ["O", 0.9963, 0.2171, 0.7043], ["O", 0.0527, 0.2553, 0.534], ["Si", 0.8017, 0.5222, 0.5752], ["Be", 0.2124, 0.2216, 0.6134], ["Be", 0.1946, 0.2241, 0.5285], ["O", 0.3249, 0.0301, 0.7698], ["O", 0.5317, 0.0087, 0.4874], ["O", 0.4882, 0.3725, 0.6035], ["Si", 0.8567, 0.871, 0.9307], ["Be", 0.3887, 0.1143, 0.551], ["O", 0.563, 0.596, 0.6291], ["O", 0.0471, 0.4296, 0.7407], ["O", 0.5247, 0.6467, 0.7958], ["Si", 0.8007, 0.7932, 0.7861], ["Be", 0.2354, 0.793, 0.8137], ["Si", 0.3074, 0.2011, 0.6929], ["Be", 0.5235, 0.077, 0.6655], ["O", 0.3007, 0.7326, 0.8519], ["Be", 0.7267, 0.1177, 0.6317], ["O", 0.145, 0.9038, 0.8144], ["Be", 0.3535, 0.8731, 0.9378], ["O", 0.9259, 0.861, 0.8031], ["O", 0.627, 0.3017, 0.8321], ["O", 0.8084, 0.9856, 0.9587], ["O", 0.84, 0.1394, 0.8404], ["O", 0.0468, 0.9918, 0.7412], ["O", 0.7342, 0.7945, 0.9157], ["O", 0.4222, 0.9892, 0.6456], ["O", 0.9058, 0.4485, 0.5523], ["Be", 0.9419, 0.2853, 0.9092], ["Be", 0.6213, 0.6436, 0.8416], ["Be", 0.8691, 0.5686, 0.6599], ["O", 0.3106, 0.9801, 0.9652], ["Be", 0.6791, 0.8245, 0.8671], ["O", 0.9879, 0.849, 0.603], ["Si", 0.4639, 0.7771, 0.7823], ["O", 0.2112, 0.687, 0.4816], ["Be", 0.0686, 0.2876, 0.7414], ["Be", 0.2143, 0.749, 0.7256], ["O", 0.5342, 0.5566, 0.4837], ["Be", 0.9858, 0.1195, 0.521], ["Be", 0.615, 0.8738, 0.7168], ["O", 0.0395, 0.4954, 0.4813], ["Be", 0.7593, 0.5658, 0.7399], ["O", 0.4255, 0.3542, 0.8792], ["Si", 0.7814, 0.475, 0.897], ["Be", 0.3467, 0.9101, 0.7421], ["O", 0.1269, 0.6747, 0.6143], ["O", 0.8664, 0.6209, 0.6111], ["O", 0.8436, 0.6765, 0.7549], ["O", 0.7434, 0.5667, 0.6883], ["Be", 0.7022, 0.9186, 0.6573], ["O", 0.0251, 0.2032, 0.7827], ["O", 0.0617, 0.7404, 0.8701], ["O", 0.2544, 0.7608, 0.9343], ["O", 0.0185, 0.5587, 0.8145], ["Be", 0.3825, 0.5752, 0.7137], ["Be", 0.0499, 0.8781, 0.773], ["O", 0.2392, 0.899, 0.618], ["Be", 0.1472, 0.5759, 0.4995], ["O", 0.4878, 0.8053, 0.9559], ["Be", 0.9899, 0.2752, 0.6581], ["Be", 0.7535, 0.2606, 0.8506], ["O", 0.2336, 0.2579, 0.9154], ["O", 0.6364, 0.004, 0.6926]]}, "definitions": "The barrier for holes is the channel's valence edge less the insulator's, and that for electrons is the insulator's conduction edge less the channel's. By our own rule, the glass's valence edge passes over one filled level for every 20 anions, which in oxides usually puts it 0.2 to 0.7 eV under the highest, and with nitrogen can put it further. Its conduction edge passes over up to as many empty levels that are spread over fewer than ten atoms.", "run_times": ["r²SCAN and HSE06 on the channel's crystal in our DFT code (8 atoms): 26 s on 16 vCPUs (Intel Xeon).", "melt, quench and vibrations of the glass with PET-MAD, 6 runs (143 atoms): 2,353 to 3,556 s each on 4 vCPUs (AMD EPYC).", "r²SCAN relaxation of the glass in our DFT code, 6 runs (143 atoms): 131 to 321 s each on 16 vCPUs (AMD EPYC, Intel Xeon).", "levels of the glass in our DFT code, once with HSE06 and twice with dielectric-dependent PBE0, 6 runs (143 atoms): 154 to 404 s each on 16 vCPUs (AMD EPYC, Intel Xeon).", "melt and quench of the insulator on the channel with PET-MAD, 10 runs (258 atoms): 730 to 1,785 s each on 16 vCPUs (AMD EPYC, Intel Xeon).", "r²SCAN relaxation of the stack in our DFT code, 10 runs (258 atoms): 112 to 504 s each on 16 vCPUs (AMD EPYC, Intel Xeon)."]}